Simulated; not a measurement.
{"formula": "LaSc2Au3", "space_group": "P4/mmm", "property": "plasma frequency and Fermi velocity", "method": {"name": "r²SCAN", "program": "The DFT code and BoltzTraP2 26.3.1", "known_error": "In our tests on 28 metals, its plasma frequencies missed the measured ones by 13% in the median and were mostly too high, most of all in the magnets Fe and FeSn, at 1.7 and 2.6 times the measured."}, "notes": ["BoltzTraP2 interpolated the bands from 164 irreducible k-points. The sums over the Fermi surface are at 300 K, without spin–orbit coupling. The plasma frequency is Drude's, unscreened. All electrons are taken to have one mean free path λ, which isn't calculated. Correlations that make electrons heavier are left out.", "These are the figures of the magnetic order that is given, and can change much with that order."], "caution": "The crystal's structure or ground state is in some doubt; see the notes after the results.", "structure": {"cell": {"a": 3.477, "c": 10.656}, "sites": [["La", "1a", 0, 0, 0], ["Sc", "2g", 0, 0, 0.3455], ["Au", "1d", 0.5, 0.5, 0.5], ["Au", "2h", 0.5, 0.5, 0.2081]], "relaxed_in": "r²SCAN", "starting_structure": "a calculated one from the Alexandria database"}, "values": {"plasma_frequency_eV": 4.79, "rms_fermi_velocity_1e5_m_per_s": 5.37, "resistivity_times_mean_free_path_1e-16_ohm_m2": 12.1, "lowest_plasma_frequency_eV": 2.78, "highest_plasma_frequency_eV": 5.53, "resistivity_times_mean_free_path_along_best_axis_1e-16_ohm_m2": 9.31, "resistivity_times_mean_free_path_along_worst_axis_1e-16_ohm_m2": 30.5, "spin_polarisation_of_current_percent": -2}, "ground_state": {"method": "r²SCAN", "program": "dft", "energy_above_hull_meV_per_atom": 29, "magnetic_order": "ferromagnetic", "kind_of_order_is_decided_in_this_method": false}, "notes_on_the_results": {"notes": ["The plasma frequency is 5.53 eV in the ab plane and 2.78 along c, with a root mean square of 4.79.", "The resistivity times λ is 9.31 × 10⁻¹⁶ Ω m² in the ab plane and 30.5 along c, with a harmonic mean of 12.1.", "The mean plasma frequency is 3.36 eV for the majority spin and 3.42 eV for the minority spin, which add in squares. In these sums the two spins have 0.34 and 0.31 states per eV and atom, with root-mean-square velocities of 5.19 and 5.55 × 10⁵ m/s. With one relaxation time, the current's spin polarisation is 2%, in favour of the minority spin.", "The remaining notes are on the crystal's structure and ground state.", "The magnetic order is undecided, since the lowest states are too close to rank with confidence. DFT often gives a metal weak moments that the real one lacks, so this one's may not be real."]}, "run_times": {"this_property": ["r²SCAN single point with band energies, 3 runs (6 atoms, 784 k-points, spin-polarised): from 12 s (bands at 72 k-points) to 21 s (bands at 320 k-points) on 16 vCPUs (AMD EPYC), summing to 49 s.", "BoltzTraP2, band interpolation and Boltzmann transport, 2 runs (6 atoms, 14 bands): 10 s (164 irreducible k-points) and 11 s (72 irreducible k-points) on 4 vCPUs (AMD EPYC).", "Together these used 14 vCPU-minutes."]}}